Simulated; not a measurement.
{"formula": "Ce(SeO3)2", "space_group": "P2_1/c", "property": "orbital make-up of the electronic states", "method": {"name": "r²SCAN, with Löwdin's projections of the states", "program": "our DFT code", "known_error": "In our tests on 61 crystals, our DFT code and VASP agreed within 0.05 eV on a centre and 1 point on a share nine times in ten, but another choice of orbitals often changes a share by 10 to 60% of itself, and typically moves a centre by 0.1 eV, or by 0.3 for an early metal's d and 0.7 for a metal's p."}, "notes": ["Our DFT code projects the states on free atoms' orbitals, made orthogonal by Löwdin's method, and our own script averages over energy, so counts and shares are approximate.", "A shell's centre is the mean energy of the middle 80% of its filled states, over all its element's atoms, and its marks are the means around their 10% and 90% points. Its count includes its share of the bonds, so a formally empty shell has one too.", "What a shell has below the lowest energy that is counted, as in the 2s bands of N, O and F, is left out, so its count can be short.", "Energies are from the valence-band top, and states are counted down to −12 eV. A shell may have gaps between its marks, so its centre is a mean and needn't be a level. Weight in a distant band can pull a mark far out, and the centre too.", "The shares of the highest filled and the lowest empty state are means over any states that are degenerate with them. Those within 0.3 eV can differ, since a flatter band nearby can outweigh that state.", "The rest of the states lies in shells that aren't named, such as most elements' outer s, or in no orbital, as between the atoms. Most metals' empty p shells aren't projected on, so their neighbours' counts and shares take in part of that weight.", "The d shell of Ce is wide enough to take in part of the neighbours' states, so its weight in the filled states can be too high.", "These states are calculated without spin–orbit coupling, which would split Ce 4f and Se 4p.", "The remaining notes are on the crystal's structure and ground state.", "The gap in r²SCAN is typically 20 to 30% too narrow, by our tests."], "caution": "The crystal's structure or ground state is in some doubt; see the notes after the results.", "values": {"filled_shells": {"Ce 5d": {"electrons_per_atom": 1.4, "centre_eV": -3.61, "lower_mark_eV": -7.1, "upper_mark_eV": -1.2}, "Ce 4f": {"electrons_per_atom": 0.9, "centre_eV": -1.52, "lower_mark_eV": -4.2, "upper_mark_eV": -0.3}, "Se 4p": {"electrons_per_atom": 2.1, "centre_eV": -4.67, "lower_mark_eV": -6.1, "upper_mark_eV": -1.2}, "O 2p": {"electrons_per_atom": 4.8, "centre_eV": -2.51, "lower_mark_eV": -5.7, "upper_mark_eV": -0.7}}, "shares_within_0.3_eV_of_the_valence_band_top_percent": {"O 2p": 68, "Se 4p": 11, "Ce 4f": 7, "Ce 5d": 2, "the rest": 12}, "shares_within_0.3_eV_of_the_conduction_band_bottom_percent": {"Ce 4f": 94, "O 2p": 4, "Se 4p": 1, "the rest": 1}, "shares_of_the_highest_filled_state_percent": {"O 2p": 69, "Se 4p": 9, "Ce 4f": 8, "Ce 5d": 1, "the rest": 13}, "shares_of_the_lowest_empty_state_percent": {"Ce 4f": 97, "O 2p": 1, "Se 4p": 1, "the rest": 1}}, "structure": {"cell": {"a": 7.079, "b": 10.745, "c": 8.638, "beta": 125.59}, "sites": [["Ce", "4e", 0.247, 0.0962, 0.4875], ["Se", "4e", 0.1891, 0.7154, 0.9283], ["Se", "4e", 0.2843, 0.0725, 0.0688], ["O", "4e", 0.0041, 0.6011, 0.9095], ["O", "4e", 0.0534, 0.7431, 0.1988], ["O", "4e", 0.1558, 0.0873, 0.1852], ["O", "4e", 0.3861, 0.6062, 0.9579], ["O", "4e", 0.4117, 0.2155, 0.1166], ["O", "4e", 0.4775, 0.0187, 0.7865]], "relaxed_in": "r²SCAN", "starting_structure": "a calculated one from the Materials Project"}, "ground_state": {"method": "r²SCAN", "program": "our DFT code", "energy_above_hull_meV_per_atom": 0, "magnetic_order": "none"}, "notes_on_the_results": {"notes": ["The remaining notes are on the crystal's structure and ground state.", "Learned potentials relaxed some other structures of this formula and put them higher, and DFT didn't calculate them, so one may still be lower."]}, "run_times": {"this_property": ["Our DFT code, r²SCAN single point with density of states (36 atoms, 48 k-points, 384-point k-mesh for the density of states): 2.4 min on 16 vCPUs (AMD EPYC)."]}}